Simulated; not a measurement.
{"formula": "Y4Te3Se", "space_group": "R-3m", "property": "relaxed structure and formation energy", "method": {"name": "r²SCAN+rVV10", "program": "dft"}, "notes": ["A learned potential took the relaxation's first steps, and DFT finished it. No distortion of lower symmetry was looked for, except any that an order of spins or orbitals brings, so the crystal may be unstable against one.", "The values with spin–orbit coupling rest on a further run, with no atom moved. All the others leave it out.", "The hull is built from a list of measured and predicted phases of these elements, in the same method. Most of those were relaxed by a learned potential and then loosely by DFT, which in a few left the potential's cell as it was.", "In our tests the cohesive energies of 22 transition metals missed by 0.4 eV per atom on average, and a compound carries its elements' errors in proportion.", "The states at the Fermi level are averaged over about 0.1 eV.", "A label such as Y1 counts that element's sites, in the structure's order.", "The formation energy is relative to hcp Y (ferromagnetic in r²SCAN+rVV10, unlike the real metal; the moments lower that metal by about 40 meV per Y atom), trigonal Te and trigonal Se.", "Our list of phases has no other structure of this formula, so none was compared."], "structure": {"cell": {"a": 4.261, "c": 42.146}, "sites": [["Y", "6c", 0, 0, 0.1321], ["Y", "6c", 0, 0, 0.3746], ["Te", "3a", 0, 0, 0], ["Te", "6c", 0, 0, 0.2471], ["Se", "3b", 0, 0, 0.5]], "relaxed_in": "r²SCAN+rVV10", "before_relaxation": {"source": "a calculated one from the Alexandria database", "space_group": "R-3m", "cell": {"a": 4.284, "c": 42.465}, "sites": [["Y", "6c", 0, 0, 0.1323], ["Y", "6c", 0, 0, 0.3746], ["Te", "3a", 0, 0, 0], ["Te", "6c", 0, 0, 0.2471], ["Se", "3b", 0, 0, 0.5]]}}, "values": {"formation_energy_eV_per_atom": -1.668, "energy_above_hull_meV_per_atom": 45, "cohesive_energy_eV_per_atom": 5.12, "band_gap_eV": 0.0, "states_at_fermi_level_per_eV_per_atom": 0.42, "unenhanced_sommerfeld_coefficient_mJ_per_K2_per_mol_of_atoms": 0.99, "density_g_per_cm3": 6.14, "volume_Å3_per_atom": 27.61, "magnetic_order": "none", "formation_energy_with_spin_orbit_eV_per_atom": -1.661, "band_gap_with_spin_orbit_eV": 0.0, "states_at_fermi_level_with_spin_orbit_per_eV_per_atom": 0.42, "dimensions_of_bonding": 3, "is_polar": false, "nearest_neighbours_Å": {"Y–Se": 2.86, "Y–Te": 3.01}, "neighbours": {"Y1": "3 Se at 2.86 Å and 3 Te at 3.13 Å [YSe₃Te₃ octahedron, angles 86 to 96°]", "Y2": "6 Te (3 at 3.01 and 3 at 3.10 Å) [YTe₆ octahedron]", "Te1": "6 Y at 3.01 Å", "Te2": "6 Y (3 at 3.10 and 3 at 3.13 Å)", "Se": "6 Y at 2.86 Å"}, "shortest_distances_of_other_pairs_Å": {"Y–Y": 3.81}, "lowest_mixture_of_other_formulas": [{"formula": "YTe", "space_group": "P6_3/mmc", "share_of_atoms": 0.5, "formation_energy_eV_per_atom": -1.578, "structure_is_by_analogy": true}, {"formula": "Y2TeSe", "space_group": "P6_3/mmc", "share_of_atoms": 0.5, "formation_energy_eV_per_atom": -1.85, "structure_is_by_analogy": true}], "energy_above_that_mixture_meV_per_atom": 45}, "notes_on_the_results": {"notes": ["Through its 3 Te and 3 Se, Y1 shares edges with 12 Y, and corners with 6 Y (Y–Se/Te–Y 179 to 180°). Through its 6 Te, Y2 shares edges with 12 Y, and corners with 6 Y (Y–Te–Y 179 to 180°).", "The YTe in the mixture lies 35 meV per atom below a measured form, which is in space group Fm-3m (COD 9008769).", "No lower state came from starting with parallel or opposed spins."], "on_the_method": {"known_error": "On compounds with a large volume per atom in our tests, it missed measured formation enthalpies by 0.06 eV per atom and volumes by 1.7% on average. Its competing phases and elements may have used any of our builds. Put on one zero, their energies agreed within 0.13 meV per atom in nine of ten, but about one magnetic run in fifty ended in another state."}}, "run_times": {"relaxation_and_ground_state": ["The learned potential PET-MAD, first guess at the structure, which DFT may not use (8 atoms): 14 s on 4 vCPUs (AMD EPYC).", "r²SCAN+rVV10 single point, 9 runs (8 atoms): from 7 s (128 k-points, light settings) to 18 s (49 k-points, spin-polarised) on 4 vCPUs (Intel Xeon), summing to 2.1 min.", "r²SCAN+rVV10 single point, 2 runs (16 atoms, 64 k-points, spin-polarised, light settings): 10 to 13 s each on 16 vCPUs (Intel Xeon).", "r²SCAN+rVV10 relaxation (8 atoms, 196 k-points, 6 steps): 9 s on 16 vCPUs (Intel Xeon).", "r²SCAN+rVV10 single point with band energies (8 atoms, 256 k-points, bands at 111 k-points): 16 s on 16 vCPUs (Intel Xeon).", "r²SCAN+rVV10 single point with density of states (8 atoms, 100 k-points, 800-point k-mesh for the density of states): 13 s on 16 vCPUs (Intel Xeon).", "r²SCAN+rVV10+SOC single point with density of states (8 atoms, 100 k-points, 800-point k-mesh for the density of states): 19 s on 16 vCPUs (Intel Xeon).", "Together these used 31 vCPU-minutes."]}}